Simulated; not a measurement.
{"formula": "Hf3Cu2Al7", "space_group": "R-3m", "property": "relaxed structure and formation energy", "method": {"name": "r²SCAN", "program": "dft", "known_error": "On alloys and other crystals with few anions or none in our tests, it missed measured formation enthalpies by 0.05 eV per atom and volumes by 1.5% on average. Its competing phases and elements may have used any of our builds. Put on one zero, their energies agreed within 0.13 meV per atom in nine of ten, but about one magnetic run in fifty ended in another state."}, "notes": ["A learned potential took the relaxation's first steps, and DFT finished it. No distortion of lower symmetry was looked for, except any that an order of spins or orbitals brings, so the crystal may be unstable against one.", "The values with spin–orbit coupling rest on a further run, with no atom moved. All the others leave it out.", "The hull is built from a list of measured and predicted phases of these elements, in the same method. Most of those were relaxed by a learned potential and then loosely by DFT, which in a few left the potential's cell as it was.", "In our tests the cohesive energies of 22 transition metals missed by 0.4 eV per atom on average, and a compound carries its elements' errors in proportion.", "The states at the Fermi level are averaged over about 0.1 eV.", "A label such as Hf1 counts that element's sites, in the structure's order.", "The formation energy is relative to hcp Hf, fcc Cu and fcc Al.", "Our list of phases has no other structure of this formula, so none was compared."], "structure": {"cell": {"a": 5.24, "c": 24.296}, "sites": [["Hf", "3a", 0, 0, 0], ["Hf", "6c", 0, 0, 0.1431], ["Cu", "6c", 0, 0, 0.3343], ["Al", "3b", 0, 0, 0.5], ["Al", "18h", 0.1638, 0.8362, 0.253]], "relaxed_in": "r²SCAN", "before_relaxation": {"source": "a calculated one from the Alexandria database", "space_group": "R-3m", "cell": {"a": 5.269, "c": 24.493}, "sites": [["Hf", "3a", 0, 0, 0], ["Hf", "6c", 0, 0, 0.1431], ["Cu", "6c", 0, 0, 0.3344], ["Al", "3b", 0, 0, 0.5], ["Al", "18h", 0.1638, 0.8362, 0.2525]]}}, "values": {"formation_energy_eV_per_atom": -0.4, "energy_above_hull_meV_per_atom": 55, "cohesive_energy_eV_per_atom": 4.74, "band_gap_eV": 0.0, "states_at_fermi_level_per_eV_per_atom": 0.39, "unenhanced_sommerfeld_coefficient_mJ_per_K2_per_mol_of_atoms": 0.91, "density_g_per_cm3": 7.34, "volume_Å3_per_atom": 16.05, "magnetic_order": "none", "formation_energy_with_spin_orbit_eV_per_atom": -0.4, "band_gap_with_spin_orbit_eV": 0.0, "states_at_fermi_level_with_spin_orbit_per_eV_per_atom": 0.39, "dimensions_of_bonding": 3, "is_polar": false, "nearest_neighbours_Å": {"Cu–Al": 2.47, "Al–Al": 2.57, "Hf–Al": 3.03, "Hf–Cu": 3.03}, "neighbours": {"Hf1": "6 Cu at 3.03 Å, 12 Al at 3.27 Å and 2 Hf at 3.48 Å", "Hf2": "12 Al (6 at 3.03, 3 at 3.05 and 3 at 3.08 Å) and 4 Hf (3 at 3.23 and 1 at 3.48 Å)", "Cu": "6 Al at 2.47 Å, 3 Hf at 3.03 Å and 3 Cu at 3.03 Å", "Al1": "6 Al at 2.60 Å and 6 Hf at 3.08 Å [icosahedron]", "Al2": "2 Cu at 2.47 Å, 5 Al (2 at 2.57, 1 at 2.60 and 2 at 2.67 Å) and 5 Hf (2 at 3.03, 1 at 3.05 and 2 at 3.27 Å) [icosahedron]"}, "lowest_mixture_of_other_formulas": [{"formula": "HfAl2", "space_group": "P6_3/mmc", "share_of_atoms": 0.575, "formation_energy_eV_per_atom": -0.512, "structure_is_from": "the Materials Project"}, {"formula": "HfCu6Al6", "space_group": "Immm", "share_of_atoms": 0.325, "formation_energy_eV_per_atom": -0.34, "structure_is_from": "Alexandria"}, {"formula": "Hf2CuAl3", "space_group": "R-3m", "share_of_atoms": 0.1, "formation_energy_eV_per_atom": -0.502, "structure_is_from": "the Materials Project"}], "energy_above_that_mixture_meV_per_atom": 55}, "notes_on_the_results": {"notes": ["No lower state came from starting with parallel spins."]}, "run_times": {"relaxation_and_ground_state": ["The learned potential PET-MAD, first guess at the structure, which DFT may not use (12 atoms): 17 s on 4 vCPUs (AMD EPYC).", "r²SCAN single point, 5 runs (12 atoms): from 12 s (49 k-points, spin-polarised) to 24 s (500 k-points) on 4 vCPUs (AMD EPYC), summing to 85 s.", "r²SCAN relaxation (12 atoms, 196 k-points, 5 steps): 10 s on 16 vCPUs (AMD EPYC).", "r²SCAN single point with band energies (12 atoms, 256 k-points, bands at 150 k-points): 12 s on 16 vCPUs (AMD EPYC).", "r²SCAN single point with density of states (12 atoms, 108 k-points, 864-point k-mesh for the density of states): 13 s on 16 vCPUs (AMD EPYC).", "r²SCAN+SOC single point with density of states (12 atoms, 108 k-points, 864-point k-mesh for the density of states): 22 s on 16 vCPUs (Intel Xeon).", "Together these used 22 vCPU-minutes."]}}